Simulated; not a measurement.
{"property": "core-level binding energies and their shifts (XPS)", "surface": "amorphous InGaZnO₄ with 6.9 OH per nm²", "species": "What this step leaves on the surface.", "step": "Later ligand exchange, on amorphous InGaZnO₄ with 6.9 OH per nm²: first Si₂Cl₆ binds at O–H and loses Cl as HCl; and in this step the grafted group loses Cl as HCl to another O–H", "equation": "O–H* + O–Si(SiCl₃)Cl₂* → (O)₂Si(SiCl₃)Cl* + HCl", "notation": "A star marks what is bound to the surface. The atoms before a grafted atom count the surface's hydrogens that its ligands have taken, and it may be bonded to more. SiCl₃ is trichlorosilyl.", "molecules": ["Si₂Cl₆, hexachlorodisilane (HCDS)", "HCl, hydrogen chloride"], "structure_from": "r²SCAN+rVV10 in our DFT code relaxed it, after a search with a learned potential. In that functional the step's energy is +0.26 eV, where a negative one is downhill. That doesn't show that the step occurs, and the product may have lower forms.", "series": ["Core levels after a step on several surfaces: first Si₂Cl₆ binds at X–H and loses Cl as HCl; and in this step the grafted group loses Cl as HCl to another X–H, changing the surface", "Core levels after a step on amorphous InGaZnO₄ with 6.9 OH per nm²: first a precursor of Si binds at O–H and loses Cl as HCl; and in this step the grafted group loses Cl as HCl to another O–H, changing the rest of the precursor", "Core levels after a step on amorphous InGaZnO₄ with 6.9 OH per nm²: Si₂Cl₆ loses one Cl after another, the first as it arrives from the gas, changing the number of ligands already lost"], "slab": "The slab was cut from a glass that the learned potential PET-MAD-S 1.6 quenched from the melt, and that r²SCAN+rVV10 relaxed to zero stress. Its lower part is held, and carries three split water molecules. That potential placed the water, and annealed the slab, and r²SCAN+rVV10 then chose among several forms. Here its cell has 55 O, 12 Zn, 12 In, 12 Ga, 12 H, 2 Si and 4 Cl in all, on 1.16 nm², which makes 0.86 of the added species per nm². This is one patch of 1.2 nm² of one glass, whose sites differ from each other and from other patches'. The clean face is metastable, as a rearranged form of a slab of 105 atoms lies about 0.4 eV lower in r²SCAN+rVV10.", "definition": "A binding energy is the energy that takes one electron out of that atom's core shell, with the other electrons relaxed and the nuclei held, as in the main line of an X-ray photoelectron spectrum (XPS). It counts from the clean face's vacuum level, with the substrate's own lines held where they are on the clean face, as spectra are aligned in practice. A measured spectrum counts from the sample's Fermi level, and so lies several eV lower, so it's the distances between the lines here, the substrate's included, that compare with one. A shift is this line less the other, so that a positive one is a higher binding energy. Its initial-state part is the change in the depth of the shell's Kohn–Sham level without a hole, and its final-state part is the rest, which is negative where the hole is better screened. Satellites, multiplets and vibrations are left out.", "method": "Plane-wave PAW DFT in VASP 6.6.1, in r²SCAN, HSE06 and PBEsol, all on that one structure, with a cutoff of 450 eV, real-space projectors, Gaussian smearing of 0.05 eV, the Γ point, and the Coulomb kernel cut off across the vacuum. The PAW files are O, Zn, In_d, Ga_d, H, Si_GW and Cl_GW. Each energy is the difference of two self-consistent total energies, with and without the hole (ΔSCF). The hole is spherical and has no spin, and the rest of the core is frozen. The runs have no spin. The electron leaves the slab. Our own classical correction turns the thin slab, with a hole in every cell, into a thick solid with one hole. It treats the hole as a charge in a layered dielectric (after Komsa and Pasquarello, Phys. Rev. Lett. 110, 095505, 2013), whose permittivity is the slab's own answer to a field in r²SCAN. With a hole the bands' fillings are held, with few or no empty bands, so VASP's warnings of too few bands and of their order are expected. The energy is minimised until a step gains under 3 meV, or for at most 16 steps (twice, if those still gain over 30), in PBEsol from the ground state's orbitals, and then in each other functional from the last one's. That aims at the state which grows out of the ground state, though where the hole pulls an empty level down, electrons can drift into it. Charges are Bader's, from critic2, and count the hole's own. They're only a rough guide to a shift, since a hole makes its atom's basin swell, and the border between two atoms of one element moves easily. So a species' gain of Bader electrons overstates what the hole draws from the slab, most of all where its atom is bonded to the surface. A bond here is a distance within about 0.4 Å of the sum of two covalent radii. For H that is 0.3 Å, so a line's fragment may be named without an H that bridges to the surface.", "scale": "The calculation gives only differences, so each functional is made to match one measured line of each element, which no shift depends on: Si 2p3/2 at 107.1 eV in SiH4 gas (our estimate from the 107.3 eV that Ozaki et al., 2016 give for Si 2p, which we take for the doublet's centre); Cl 2p3/2 at 207.39 eV in HCl gas (as given by Beach, 1985); O 1s at 539.9 eV in H2O gas (as given by Ozaki et al., 2016); Ga 2p3/2 at 1116.4 eV from the Fermi level in gallium (as given by the X-Ray Data Booklet), with HSE06 made to match r²SCAN on GaMe3 gas instead; In 3d5/2 at 443.9 eV from the Fermi level in indium (as given by the X-Ray Data Booklet), with HSE06 made to match r²SCAN on InMe3 gas instead; Zn 2p3/2 at 1021.8 eV from the Fermi level in zinc (as given by the X-Ray Data Booklet), with HSE06 made to match r²SCAN on ZnMe2 gas instead. ", "known_errors": "Our lab check was on OH, water and small molecules on oxides, half of them on TiO₂. r²SCAN missed 14 measured shifts between two lines of one element in one sample by 0.30 eV on average, or 11% of their mean size (HSE06 by 0.31 eV and PBEsol by 0.29 eV), and by 1.1 at most, and had the right sign in 14 of the 14 of 0.2 eV or more. It missed 4 distances between lines of unlike elements by 0.34 eV on average, or 0.16% (HSE06 by 0.26 eV and PBEsol by 0.53 eV), and by 0.5 at most. That met our own marks. It had no case like this one, with such a species on this sort of substrate, so these values' errors may be larger. The scale of Ga, In and Zn is set in a metallic crystal, and carries over to other materials less well. On such scales r²SCAN's binding energies of gases were off from measurements by -0.1 to +0.1 eV for Sn, -1.2 to -0.3 eV for Ti, -1.1 to -0.3 eV for Cr, +0.3 to +0.4 eV for Fe and +0.2 to +0.9 eV for Co (at most 0.3%), and no other element was tested. A distance between such a line and another element's has that error too, and shifts between like compounds should be surer. On the molecules by which we chose the PAW files, r²SCAN's shifts differed on average from those of all-electron PySCF, whose whole core relaxes, by 0.18 eV for Si (7%; 6 molecules; 0.11 eV in the final-state part alone), 0.09 eV for Cl (3%; 7 molecules; 0.03 eV in the final-state part alone), 0.03 eV for O (2%; 8 molecules; 0.05 eV in the final-state part alone), 0.04 eV for Ga (2%; 4 molecules; 0.29 eV in the final-state part alone), 0.04 eV for In (2%; 3 molecules; 0.08 eV in the final-state part alone) and 0.14 eV for Zn (6%; 3 molecules; 0.29 eV in the final-state part alone). In tests on a few insulators and semiconductors, a line moved by 0.03 eV on average and 0.16 at most with the holes twice as far apart, at the same coverage (21 holes, in PBEsol); by 0.03 eV on average and 0.10 at most with a thicker slab (9 holes, in PBEsol); by 0.01 eV on average and 0.08 at most with a finer k-mesh (15 holes, in PBEsol); by 0.03 eV on average and 0.13 at most with a cutoff of 600 eV and exact projectors (9 holes, in r²SCAN). Between our thin slabs of one compound, the distance of the substrate's own lines from each other varies by up to about 0.4 eV (0.7 in SrTiO₃). No shift of a surface species from a free molecule was checked against measurements, and such a one also has the error of the face's vacuum level. The lines are for this coverage, and include the field of the species in the other cells. In three PBEsol tests outside metals, a quarter of the coverage moved a line by 0.14 to 0.37 eV, or 14 to 27% of the species' change to the vacuum level. A line also depends on its structure: bonds 0.02 Å shorter moved one molecule's Hf 4f by 0.22 eV.", "substrate": {"about": "Its own lines are of a hole on one atom near the clean slab's middle, which is only 5 Å under its outermost atoms, moved by their initial-state shifts to the mean of that element's atoms there.", "binding_energy_eV": {"In 3d5/2": {"r²SCAN": 448.97, "HSE06": 449.05, "PBEsol": 448.82}, "Ga 2p3/2": {"r²SCAN": 1121.72, "HSE06": 1121.84, "PBEsol": 1121.49}, "Zn 2p3/2": {"r²SCAN": 1025.85, "HSE06": 1025.97, "PBEsol": 1025.75}, "O 1s": {"r²SCAN": 534.55, "HSE06": 534.54, "PBEsol": 534.64}}, "standard_deviation_of_those_atoms'_levels_in_r²SCAN_eV": {"In": 0.35, "Ga": 0.36, "Zn": 0.21, "O": 0.43}, "electronic_permittivity_in_the_slab's_middle_in_r²SCAN": 4.0, "change_of_the_vacuum_level_from_the_clean_face's_in_r²SCAN_eV": 0.28}, "lines": [{"line": "Si 2p3/2", "atom": "Si1", "which_is": "Si in Cl4Si2, bonded to Cl and Si, and to 2 O of the surface", "atoms_like_it_with_itself": 1, "bond_lengths_ang": {"Cl": [2.12], "Si": [2.33], "surface O": [1.6, 1.61]}, "height_over_the_clean_face's_outermost_heavy_atom_ang": 0.1, "binding_energy_eV": {"r²SCAN": 106.68, "HSE06": 106.82, "PBEsol": 106.49}, "shifts": [{"from": "free Si2Cl6's Si bonded to 3 Cl and Si", "eV": {"r²SCAN": -2.51, "HSE06": -2.48, "PBEsol": -2.56}, "initial-state_part_in_r²SCAN_eV": -1.74, "final-state_part_in_r²SCAN_eV": -0.77}], "in_r²SCAN": {"bader_charge_without_and_with_the_hole_e": [2.57, 1.91], "species'_gain_of_bader_electrons_with_the_hole": 0.47, "correction_for_the_hole's_images_already_included_eV": 2.98}}, {"line": "Cl 2p3/2", "atom": "Cl2", "which_is": "Cl in Cl4Si2, bonded to Si", "atoms_like_it_with_itself": 4, "bond_lengths_ang": {"Si": [2.04]}, "height_over_the_clean_face's_outermost_heavy_atom_ang": 3.7, "binding_energy_eV": {"r²SCAN": 205.22, "HSE06": 205.28, "PBEsol": 205.11}, "shifts": [{"from": "free Si2Cl6's Cl bonded to Si", "eV": {"r²SCAN": -1.23, "HSE06": -1.19, "PBEsol": -1.31}, "initial-state_part_in_r²SCAN_eV": -0.48, "final-state_part_in_r²SCAN_eV": -0.75}], "in_r²SCAN": {"bader_charge_without_and_with_the_hole_e": [-0.74, 0.03], "species'_gain_of_bader_electrons_with_the_hole": 0.11, "range_of_the_like_atoms'_initial-state_shifts_from_this_one_eV": [-0.33, 0.05], "correction_for_the_hole's_images_already_included_eV": 3.38}}, {"line": "Si 2p3/2", "atom": "Si3", "which_is": "Si in Cl4Si2, bonded to 3 Cl and Si", "atoms_like_it_with_itself": 1, "bond_lengths_ang": {"Cl": [2.04, 2.05, 2.06], "Si": [2.33]}, "height_over_the_clean_face's_outermost_heavy_atom_ang": 1.9, "binding_energy_eV": {"r²SCAN": 107.81, "HSE06": 107.97, "PBEsol": 107.62}, "shifts": [{"from": "free Si2Cl6's Si bonded to 3 Cl and Si", "eV": {"r²SCAN": -1.37, "HSE06": -1.32, "PBEsol": -1.43}, "initial-state_part_in_r²SCAN_eV": -0.55, "final-state_part_in_r²SCAN_eV": -0.82}], "in_r²SCAN": {"bader_charge_without_and_with_the_hole_e": [1.95, 1.34], "species'_gain_of_bader_electrons_with_the_hole": 0.15, "correction_for_the_hole's_images_already_included_eV": 3.21}}, {"line": "O 1s", "atom": "O4", "which_is": "surface O bonded to Ga, and to Si of the species", "atoms_like_it_with_itself": 2, "bond_lengths_ang": {"Ga": [1.84], "species Si": [1.6]}, "height_over_the_clean_face's_outermost_heavy_atom_ang": -0.4, "binding_energy_eV": {"r²SCAN": 535.98, "HSE06": 536.0, "PBEsol": 535.96}, "shifts": [{"from": "the substrate's own line", "eV": {"r²SCAN": 1.44, "HSE06": 1.47, "PBEsol": 1.32}, "initial-state_part_in_r²SCAN_eV": 0.51, "final-state_part_in_r²SCAN_eV": 0.93}], "in_r²SCAN": {"bader_charge_without_and_with_the_hole_e": [-1.48, -0.85], "range_of_the_like_atoms'_initial-state_shifts_from_this_one_eV": [0.0, 0.13], "correction_for_the_hole's_images_already_included_eV": 2.88}}], "agreement_of_the_functionals": {"shifts_whose_sign_they_agree_on": 4, "shifts_whose_sign_they_disagree_on": 0, "their_mean_span": "0.11 eV, or 7% of the shifts' mean size"}, "clean_face's_top_atoms'_binding_energies_in_r²SCAN_eV": ["O bonded to H, Ga and In, 2.7 Å deep: 535.99", "O bonded to H, Ga and In, 0.3 Å deep: 537.20", "O bonded to H and Ga, 0.0 Å deep: 536.09", "O bonded to H and Ga, 0.4 Å deep: 536.46", "O bonded to H and 2 Zn, 1.8 Å deep: 536.45", "O bonded to H, In and Zn, 0.5 Å deep: 535.83"], "structure": {"about": "In Å, with z along the outward normal. The atoms with lines are numbered, and the rest of the species and the slab's nearest atoms follow.", "cell_ang": [[10.829, 0.0, 0.0], [0.318, 10.751, 0.0], [0.0, 0.0, 26.0]], "atoms": ["Si1 0.00 0.00 0.00", "Cl2 -0.59 0.57 3.58", "Si3 -1.41 -0.12 1.85", "O4 0.18 1.51 -0.51", "Cl -3.11 0.97 1.45", "Cl -1.99 -2.07 2.13", "Cl -1.15 -1.05 -1.43", "O 1.34 -0.86 0.19", "Ga 1.11 1.89 -2.05", "H -2.77 1.45 -1.02", "H -2.20 -3.31 -0.76", "O 2.46 0.63 -2.19", "O 0.08 1.30 -3.46", "Ga 2.64 -0.84 -1.08", "O -1.70 -2.69 -4.01", "Zn -1.84 1.36 -3.44", "O -3.11 1.46 -1.92", "O 1.75 3.54 -2.46", "O -2.29 -4.09 -1.33", "Ga -1.20 -4.00 -2.85", "H -4.09 0.05 -2.39", "H 3.38 2.68 0.45"]}, "run_times": ["the ground state of a slab in VASP, in PBEsol and then r²SCAN and then HSE06, with its answer to a field (109 atoms): 1,698 s on 16 vCPUs (Intel Xeon).", "a core hole of a slab in VASP, in PBEsol and then r²SCAN and then HSE06, 4 runs (109 atoms): 1,175 to 1,821 s each on 16 vCPUs (AMD EPYC)."]}